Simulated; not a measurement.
{"formula": "PbTi2O6", "space_group": "C2/m", "property": "lattice thermal conductivity", "of": {"temperature_K": 600}, "method": {"name": "the phonons' Boltzmann equation with three-phonon, four-phonon and isotope scattering, and wave-like tunnelling between branches, on forces from r²SCAN", "program": "The DFT code, phono3py 4.13 and FourPhonon 1.3, with our own scripts for the force constants", "known_error": "In our test of r²SCAN near 300 K on 7 crystals with such strongly damped phonons, it was typically a factor of 1.4 from the measured value, and mostly too low."}, "notes": ["The crystal is taken as perfectly ordered, and any mixing of its elements on one kind of site, as in a solid solution, would usually lower the conductivity, and greatly if their masses differ widely.", "The conductivity is a mean over directions, for the perfect lattice as it is at 0 K, whether or not that survives to this temperature.", "The force constants were fitted to the forces in 158 randomly displaced supercells, with Born charges found by perturbation theory with r²SCAN.", "The strongest bonds set the cubic forces' share, which says little of a loosely held atom.", "The carriers' medians are weighted by the heat that each mode carries, and that of the free path needn't be the product of the other two. These medians follow whichever modes still carry the heat, so more scattering can raise them.", "Branches are counted from the lowest at each wavevector.", "The phonons' mesh has 1,050 wavevectors, and a listed mode's share of the heat is that of all its equivalent wavevectors together. The modes nearest Γ also stand for the longer waves that the mesh misses, so their shares, and those of the lowest frequencies, depend on the mesh.", "Tunnelling between branches is in the conductivity, and is left out of the shares of the heat and of the medians.", "The grains' walls are taken to scatter every phonon. The values by axis within one grain have the bulk crystal's tunnelling.", "Wavevectors q are in the reciprocal axes of the conventional cell.", "The vibrations are calculated without spin–orbit coupling, which can shift them with such heavy atoms.", "The remaining notes are on the crystal's structure and ground state.", "The gap in r²SCAN is typically 20 to 30% too narrow, by our tests."], "caution": "Some of these results are doubtful; see the notes after them.", "values": {"conductivity_W_per_m_K": 3.2, "conductivity_by_axis_W_per_m_K": {"a": 2.7, "b": 4.2, "c": 2.8}, "isotopically_pure_conductivity_W_per_m_K": 3.2, "conductivity_in_100_nm_grains_W_per_m_K": 2.7, "conductivity_by_axis_within_one_100_nm_grain_W_per_m_K": {"a": 2.1, "b": 3.8, "c": 2.2}, "frequency_below_which_heat_is_carried_in_100_nm_grains_cm-1": {"50%": 105, "90%": 502}, "percent_of_heat_by_the_lowest_three_branches_in_100_nm_grains": 53, "lattice_thermal_diffusivity_mm2_per_s": 1.0, "isochoric_heat_capacity_MJ_per_m3_K": 3.18, "heat_carriers": {"median_free_path_nm": 5.5, "median_speed_km_per_s": 2.9, "median_lifetime_ps": 2.5, "percent_of_heat_capacity_that_carries_half_the_heat": 1.4}, "frequency_below_which_heat_is_carried_cm-1": {"50%": 72, "90%": 449}, "percent_of_heat_by_frequency_cm-1": {"0 to 100": 58, "100 to 200": 15, "200 to 300": 8, "300 to 400": 7, "400 to 500": 4, "500 to 600": 2, "600 to 700": 2, "over 700": 4}, "percent_of_heat_by_branch": {"1": 21, "2": 21, "3": 19, "4": 4, "5": 4, "6": 2, "7 to 27": 28}, "modes_that_carry_the_most_heat": [{"branch": 1, "at": "q = (1/5, 0, −1/7)", "equivalent_wavevectors": 2, "frequency_cm-1": 22, "speed_km_per_s": 2.5, "lifetime_ps": 94, "percent_of_heat": 3.5}, {"branch": 1, "at": "q = (0, 1/15, 0)", "equivalent_wavevectors": 2, "frequency_cm-1": 16, "speed_km_per_s": 2.8, "lifetime_ps": 77, "percent_of_heat": 2.9}, {"branch": 2, "at": "q = (1/5, 0, −1/7)", "equivalent_wavevectors": 2, "frequency_cm-1": 28, "speed_km_per_s": 3.4, "lifetime_ps": 35, "percent_of_heat": 2.4}, {"branch": 3, "at": "q = (0, 0, 1/7)", "equivalent_wavevectors": 2, "frequency_cm-1": 49, "speed_km_per_s": 6.1, "lifetime_ps": 9.8, "percent_of_heat": 2.1}, {"branch": 3, "at": "q = (1/5, 0, 0)", "equivalent_wavevectors": 2, "frequency_cm-1": 48, "speed_km_per_s": 5.8, "lifetime_ps": 11, "percent_of_heat": 2.0}, {"branch": 3, "at": "q = (1/5, 0, −1/7)", "equivalent_wavevectors": 2, "frequency_cm-1": 49, "speed_km_per_s": 5.7, "lifetime_ps": 8.4, "percent_of_heat": 1.6}, {"branch": 3, "at": "q = (0, 1/15, 0)", "equivalent_wavevectors": 2, "frequency_cm-1": 42, "speed_km_per_s": 6.0, "lifetime_ps": 8.7, "percent_of_heat": 1.4}, {"branch": 2, "at": "q = (1/5, 0, 0)", "equivalent_wavevectors": 2, "frequency_cm-1": 24, "speed_km_per_s": 3.1, "lifetime_ps": 26, "percent_of_heat": 1.4}], "heat_capacity_weighted_anharmonic_linewidth_percent_of_frequency": 6.8, "cubic_forces_at_classical_thermal_displacements_percent_of_harmonic": 21, "four_phonon_percent_of_heat_carrying_phonons_scattering": 12, "tunnelling_percent_of_conductivity": 24}, "structure": {"cell": {"a": 9.827, "b": 3.657, "c": 6.711, "beta": 115.84}, "sites": [["Pb", "2a", 0, 0, 0], ["Ti", "4i", 0.177, 0, 0.6155], ["O", "4i", 0.0156, 0, 0.6932], ["O", "4i", 0.2899, 0, 0.4145], ["O", "4i", 0.3484, 0, 0.8946]], "relaxed_in": "r²SCAN", "starting_structure": "a calculated one, made by putting other elements into a structure from the Materials Project or the Crystallography Open Database and relaxing it with the learned potential PET-OMat"}, "ground_state": {"method": "r²SCAN", "program": "dft", "energy_above_hull_meV_per_atom": 17, "magnetic_order": "none"}, "notes_on_the_results": {"notes": ["The conductivity would be 10% higher without four-phonon scattering, and unchanged in the relaxation-time approximation.", "Our own correction for the longest sound waves, which phono3py's mesh samples poorly, gives 10% of the conductivity.", "Tunnelling isn't calculated again for the mean values without four-phonon scattering, with one isotope of each element and in grains, but is held at 0.76 W/(m K).", "By the fitted force constants, the lowest optical mode at Γ is 103 cm⁻¹, moving the atoms mostly along b, with 45% of its kinetic energy on Pb, 37% on Ti and 18% on O; and the lowest mode of the waves that double the cell, at q = (1, 0, 1/2), is 54 cm⁻¹, moving the atoms mostly along b, with 83% of its kinetic energy on Pb.", "At 600 K its phonons are strongly damped. Heat then also shifts their frequencies, which is left out, and can change the value by a third or more.", "A separate calculation of its harmonic spectrum, by frozen waves, found no imaginary mode at its own wavevectors."]}, "run_times": {"this_property": ["Drawing of randomly displaced supercells: 2 s on 4 vCPUs (AMD EPYC).", "r²SCAN single point, 80 runs: from 7 s (45 atoms, 12 k-points) to 25 s (45 atoms, 20 k-points) on 16 vCPUs (AMD EPYC), summing to 16 min.", "r²SCAN single point, 82 runs: from 16 s (27 atoms, 24 k-points) to 35 s (36 atoms, 18 k-points) on 4 vCPUs (AMD EPYC), summing to 34 min.", "r²SCAN DFPT permittivity and Born charges with their ground state (9 atoms, 144 k-points, further k-points of its own for the field's response): 41 s on 4 vCPUs (Intel Xeon 6975P-C).", "phono3py and FourPhonon, phonon Boltzmann transport with three-phonon scattering and randomly sampled four-phonon processes, after a fit of force constants to given forces (9 atoms, 1,050 three-phonon q-points): 4.6 min on 16 vCPUs (Intel Xeon).", "Together these used 7.8 vCPU-hours."]}}